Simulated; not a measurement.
{"formula": "Sc2Au", "space_group": "Pnma", "property": "electric field gradients and quadrupole couplings", "method": {"name": "r²SCAN", "program": "dft", "known_error": "These runs use's own PAW data, which differ from the ground state's."}, "notes": ["The gradients are for atoms at rest. Vzz is the tensor's principal value of largest size. A coupling is the size of eQVzz/h, for the isotope's tabulated quadrupole moment Q (Stone, IAEA, INDC(NDS)-0833, 2021). A site's number counts its element's sites in the structure's order.", "Spin–orbit coupling is left out, which can move the gradients at and beside Au. In our tests it moved some heavy elements' by next to nothing, and Bi's in Bi₂Se₃ by over half."], "caution": "Some of these results are doubtful; see the notes after them.", "values": {"sites": {"Sc1": {"Vzz_1e21_V_per_m2": -1.63, "asymmetry": 0.09, "isotope": "45Sc", "quadrupole_coupling_size_MHz": 8.66, "highest_NQR_line_MHz": 1.85}, "Sc2": {"Vzz_1e21_V_per_m2": 2.14, "asymmetry": 0.47, "isotope": "45Sc", "quadrupole_coupling_size_MHz": 11.4, "highest_NQR_line_MHz": 2.39}, "Au": {"Vzz_1e21_V_per_m2": 23.8, "asymmetry": 0.66, "Vzz_axis": "at 12° to its shortest bond (to Sc)", "isotope": "197Au", "quadrupole_coupling_size_MHz": 315, "highest_NQR_line_MHz": 169}}}, "structure": {"cell": {"a": 6.552, "b": 4.671, "c": 8.334}, "sites": [["Sc", "4c", 0.016, 0.25, 0.1843], ["Sc", "4c", 0.1535, 0.25, 0.5781], ["Au", "4c", 0.2425, 0.25, 0.9018]], "relaxed_in": "r²SCAN", "starting_structure": "a calculated one from the Materials Project"}, "ground_state": {"method": "r²SCAN", "program": "dft", "energy_above_hull_meV_per_atom": 0, "magnetic_order": "none"}, "notes_on_the_results": {"notes": ["By Löwdin's projections in the DFT code, Au's d orbitals hold 9.51 electrons, and dxy + dx²−y² − (dxz + dyz)/2 − dz² is −0.01, with z along the axis of Vzz. These counts move charge from anions to cations, so they compare only between sites with like neighbours, and to about 0.03 electron. A positive imbalance makes Vzz more positive, but uneven p orbitals, which aren't counted, often outweigh it.", "The gradient at Au is less sure than the known error says. Those of linear gold(I) were 11 to 38% too small, and those of square-planar gold(III) up to 1.9 mm/s off, most of all where the measured one is near zero.", "At Sc1 and Sc2, a coarser mesh of k-points may change the gradient by up to a quarter, or by 0.04 × 10²¹ V/m² where it is small."]}, "run_times": {"this_property": ["r²SCAN single point with electric field gradients (12 atoms, 756 k-points): 2.4 min on 4 vCPUs (Intel Xeon).", "r²SCAN single point with electric field gradients on a coarser k-mesh as a check (12 atoms, 360 k-points): 34 s on 4 vCPUs (Intel Xeon).", "r²SCAN single point (12 atoms, 360 k-points): 15 s on 16 vCPUs (AMD EPYC).", "Together these used 16 vCPU-minutes."]}}